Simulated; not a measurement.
{"subject": "A step of wet etching: the Si–Si bond of SiH(SiH₃)₂–SiH₃, attacked in water by HF with acetic acid, with 3 further water molecules", "context": "The cluster is a free molecule that stands for one site of silicon, with no lattice to hold it. The etchant is met in HF diluted with acetic acid. Clusters and etchants are crossed systematically, so this needn't be a workable etch, and one step's rate isn't a film's etch rate.", "cluster_smiles": "[SiH3][SiH:1]([SiH3])[SiH3:2]", "etchant_smiles": "[FH:3].CC(O)=O", "numbered_atoms": "1 is the centre, 2 leaves it, and 3 or an atom like it attacks. Protons on N, O, S and halogens are free to move, so the names are of the starting forms.", "total_charge": 0, "method": {"search": "A learned potential (OrbMol-v2), with a correction for the solvent that we fitted to DFT, searched at random for the complexes, intermediates and saddles, with protons passing directly or by way of the other molecules. It kept only paths on which the named etchant breaks the named bond, though a water may bind the centre too, and which leave the cluster's other bonds whole. So an attack by another of the molecules, on another bond or on a capping group may be faster. Most of that search ran on a quicker network that we taught to copy the potential, which then refined the lowest. All structures are closed shells, so no path by way of radicals, or of the solid's own electrons and holes, was searched.", "structures_and_vibrations": "B3LYP-D4 in PySCF, in a C-PCM continuum of water with SMD's radii (but at least 2 Å for metals), then converged the lowest candidates, followed each saddle downhill to both its ends by relaxations in short steps, and gave the vibrations, by differences of its forces. Its basis is def2-SVP on H to F, and def2-TZVP on heavier atoms without the main groups' f functions, with diffuse functions on N, chalcogens and halogens. Every structure, vibration and energy here is from DFT or beyond. ", "energies": "Final energies are single points by PySCF, in the def2-TZVPD basis with density fitting, in SMD's continuum of water at 25 °C, with SMD18's radii for Br and I and at least 2 Å for each metal. Elements past Kr have def2's scalar-relativistic core potentials, and there is no other relativity, no spin–orbit coupling and no counterpoise correction. The second continuum is C-PCM, with 1.2 times the van der Waals radii (1.32 Å for H, and at least 2.4 Å for metals) and no surface tensions. The values in a vacuum are on the same structures. There most ions with two or more negative charges don't bind their last electrons, which only the basis holds in. CCSD(T) is a composite estimate of its basis limit in a vacuum, with ωB97M-V's solvation energy added: Hartree–Fock in quadruple zeta, MP2's correlation extrapolated from triple and quadruple zeta (both by PySCF), and Psi4's DLPNO-CCSD(T) less its local MP2 in triple zeta, with its normal cut-offs, but for a tight one on pairs and looser ones on triples. The bases are jun-cc-pV(n+d)Z for H, B to F and Al to Cl, cc-pwCVnZ for the d block, and aug-cc-pwCVnZ less its highest diffuse shell for the heavier p block, with core potentials from Cu on. The d block's outer cores and the heavier p block's d shells are correlated, and other cores are frozen. On 14 small reactions of ours, the local approximation was 0.014 eV (0.6% of their mean size) from canonical CCSD(T) on average, and at most 0.04 eV (3%), and bound every complex a little too weakly.", "charges_and_bond_orders": "Charges, Wiberg's bond orders (both in intrinsic atomic orbitals) and frontier levels are ωB97M-V's in SMD. Atoms are numbered by their lines in that point's own structure, and angles are in degrees.", "free_energies": "A free energy adds to each method's energy the zero-point and thermal terms of a rigid rotor and harmonic oscillator, with Grimme's free-rotor entropy for soft modes, at 1 mol/L. Each state is the lowest arrangement that was found for it, with no symmetry number or entropy of conformers, so values are for one bond. Changes of conformer and of hydrogen bonds, the moves of protons away from an intermediate's centre or within the reactants' and products' complexes, and a metal's uptake of water are all taken to be fast.", "barriers_and_rates": "The barrier is the largest rise in free energy along the path, from the separate reactants, their complex, or any intermediate that is reached before that rise's top. B3LYP-D4, with estimated thermal terms, judges which minima off the path are so reached. But where such a minimum seemed deep enough to raise the barrier, and its way in lay within about 30 kJ/mol of that top, ωB97M-V at 25 °C settles it for all methods. Every method's barrier is along the path that is lowest by ωB97M-V, which needn't be its own lowest. Rates are Eyring's, with no tunnelling or recrossing. The continuum is that of pure water at 25 °C at every temperature, which is a rough stand-in for a hot or concentrated bath, and its own entropy is counted in the energy. Bringing molecules together costs a gas's entropy here, so a barrier from the separate reactants probably grows too fast with temperature, by roughly 15 kJ/mol in 100 K, and these rates give no reliable activation energy."}, "known_errors": "These calculations missed their check against measurements, in every method. On 31 measured rates of molecules in water, ωB97M-V's barriers are 13 kJ/mol (17%) off on average, which is over a hundredfold in rate. It orders 49 of 53 clearly different pairs of molecules' rates rightly, but its differences are about as far off as the measured ones are large. Against 19 etch rates of Si, Ge and their compounds, each taken as one site's barrier, it's 27 kJ/mol (30%) off, and orders only 16 of 21 clear pairs rightly, so it doesn't predict selectivities. Its 22 activation energies are 30 kJ/mol (51%) too low on average. No molecule tested an oxidation, fluoride's attack on Si, or any bond of Si or Ge but Si–O, and nothing tested HfO₂, ZrO₂, a low-k film or any III–V compound but AlN. For Si–Si and Si–H bonds, ωB97M-V's barriers are 4 kJ/mol (5%) off on average against five etch rates of silicon, in baths with no oxidant. In our own tests, three new searches in place of the one, with an earlier and less thorough way of following them up, moved 102 barriers by 4 kJ/mol (6%) on average, 13 of them by over 10, and by at most 26. Converging and vibrating the structures again in a triple-zeta basis on every atom moved 21 smaller cases' barriers by 1.2 kJ/mol (1.4%) on average, and by at most 4. The forces leave out the grid's response. Adding it, on a finer grid, moved 34 structures' free energies by 0.3 kJ/mol on average (0.4% of a typical barrier), and by at most 3.", "separate_reactants": {"about": "The zero of every level is the cluster alone at 1 mol/L, and the etchant together with its waters at 1 mol/L, each in the continuum. That leaves out the coming together of C₂H₄O₂ and HF from a dilute bath, whose free energy is +5 kJ/mol by ωB97M-V at 1 mol/L, from three waters round each.", "cluster": {"centre": "Si2", "centre's_charge": -0.0, "centre's_neighbours": [{"atoms": "Si2–Si4", "group": "SiH₃, which leaves", "length_ang": 2.346, "bond_order": 1.0, "charge": 0.41}, {"atoms": "Si2–Si1", "group": "SiH₃", "length_ang": 2.346, "bond_order": 1.0, "charge": 0.41, "angle_from_the_leaving_atom": 110}, {"atoms": "Si2–Si3", "group": "SiH₃", "length_ang": 2.346, "bond_order": 1.0, "charge": 0.41, "angle_from_the_leaving_atom": 110}, {"atoms": "Si2–H8", "group": "H", "length_ang": 1.491, "bond_order": 0.96, "charge": -0.09, "angle_from_the_leaving_atom": 109}], "highest_filled_eV": -9.767, "lowest_empty_eV": 1.078}, "etchant_with_its_waters": {"molecules": "C₂H₄O₂ + HF + 3 H₂O", "highest_filled_eV": -10.749}}, "mechanism": "associative: the centre takes a new group, and the bond breaks afterwards", "lowest_path_found": [{"point": "the reactants' complex", "molecules": "Si₄H₁₀ + C₂H₄O₂ + HF + 3 H₂O", "free_energy_at_25_C_kJ_per_mol": {"ωB97M-V": 23.1, "PBE0-D3(BJ)": 22.7, "r²SCAN-D4": 25.1, "LC-ωPBE-D3(BJ)": 19.3, "ωB97M-V in C-PCM": 32.1}, "energy_without_thermal_terms_by_ωB97M-V_kJ_per_mol": -23.3, "centre": "Si2", "centre's_charge": -0.01, "centre's_neighbours": [{"atoms": "Si2–Si4", "group": "SiH₃, which leaves", "length_ang": 2.345, "bond_order": 1.0, "charge": 0.42}, {"atoms": "Si2–Si1", "group": "SiH₃", "length_ang": 2.349, "bond_order": 1.0, "charge": 0.41, "angle_from_the_leaving_atom": 110}, {"atoms": "Si2–Si3", "group": "SiH₃", "length_ang": 2.346, "bond_order": 1.0, "charge": 0.41, "angle_from_the_leaving_atom": 110}, {"atoms": "Si2–H16", "group": "H", "length_ang": 1.485, "bond_order": 0.96, "charge": -0.09, "angle_from_the_leaving_atom": 109}]}, {"point": "saddle 1", "what": "Between the two ends of its descents, Si2–F5 forms, H29 moves from O8 to O10, H30 moves from F5 to O11 and H32 moves from O11 to O9.", "unstable_mode_per_cm": "100i", "that_mode_mostly_changes": ["Si2–F5"], "free_energy_at_25_C_kJ_per_mol": {"ωB97M-V": 98.4, "PBE0-D3(BJ)": 101.5, "r²SCAN-D4": 98.0, "LC-ωPBE-D3(BJ)": 99.6, "ωB97M-V in C-PCM": 122.0}, "energy_without_thermal_terms_by_ωB97M-V_kJ_per_mol": 38.2, "centre": "Si2", "centre's_charge": 0.21, "centre's_neighbours": [{"atoms": "Si2–Si4", "group": "SiH₃, which leaves", "length_ang": 2.409, "bond_order": 0.9, "charge": 0.27}, {"atoms": "Si2–Si1", "group": "SiH₃", "length_ang": 2.338, "bond_order": 0.98, "charge": 0.39, "angle_from_the_leaving_atom": 97}, {"atoms": "Si2–Si3", "group": "SiH₃", "length_ang": 2.339, "bond_order": 0.99, "charge": 0.39, "angle_from_the_leaving_atom": 96}, {"atoms": "Si2–F5", "group": "F", "length_ang": 2.22, "bond_order": 0.14, "charge": -0.72, "hydrogen_bonds_accepted": 1, "angle_from_the_leaving_atom": 177}, {"atoms": "Si2–H16", "group": "H", "length_ang": 1.487, "bond_order": 0.93, "charge": -0.12, "angle_from_the_leaving_atom": 97}], "other_changing_bonds": [{"atoms": "O8–H29", "length_ang": 1.434, "bond_order": 0.23}, {"atoms": "O9–H32", "length_ang": 1.045, "bond_order": 0.61}, {"atoms": "O10–H29", "length_ang": 1.059, "bond_order": 0.59}, {"atoms": "O11–H30", "length_ang": 1.02, "bond_order": 0.67}, {"atoms": "O11–H32", "length_ang": 1.49, "bond_order": 0.21}]}, {"point": "intermediate 1", "what": "an adduct", "molecules": "Si₄H₁₀F⁻ + C₂H₄O₂ + H₃O⁺ + 2 H₂O", "free_energy_at_25_C_kJ_per_mol": {"ωB97M-V": 85.5, "PBE0-D3(BJ)": 87.1, "r²SCAN-D4": 86.0, "LC-ωPBE-D3(BJ)": 91.0, "ωB97M-V in C-PCM": 102.1}, "energy_without_thermal_terms_by_ωB97M-V_kJ_per_mol": 25.7, "centre": "Si2", "centre's_charge": 0.32, "centre's_neighbours": [{"atoms": "Si2–Si4", "group": "SiH₃, which leaves", "length_ang": 2.468, "bond_order": 0.81, "charge": 0.19}, {"atoms": "Si2–Si1", "group": "SiH₃", "length_ang": 2.341, "bond_order": 0.97, "charge": 0.35, "angle_from_the_leaving_atom": 91}, {"atoms": "Si2–Si3", "group": "SiH₃", "length_ang": 2.34, "bond_order": 0.97, "charge": 0.37, "angle_from_the_leaving_atom": 92}, {"atoms": "Si2–F5", "group": "F", "length_ang": 1.943, "bond_order": 0.24, "charge": -0.67, "hydrogen_bonds_accepted": 1, "angle_from_the_leaving_atom": 175}, {"atoms": "Si2–H16", "group": "H", "length_ang": 1.491, "bond_order": 0.9, "charge": -0.14, "angle_from_the_leaving_atom": 90}]}, {"point": "saddle 2", "what": "Between the two ends of its descents, Si2–Si4 breaks and H33 moves from O12 to Si4.", "unstable_mode_per_cm": "770i", "that_mode_mostly_changes": ["Si4–H33", "O12–H33"], "free_energy_at_25_C_kJ_per_mol": {"ωB97M-V": 124.5, "PBE0-D3(BJ)": 130.4, "r²SCAN-D4": 124.0, "LC-ωPBE-D3(BJ)": 137.6, "ωB97M-V in C-PCM": 136.3}, "energy_without_thermal_terms_by_ωB97M-V_kJ_per_mol": 75.7, "centre": "Si2", "centre's_charge": 0.64, "centre's_neighbours": [{"atoms": "Si2–Si4", "group": "SiH₃, which leaves", "length_ang": 3.386, "bond_order": 0.13, "charge": -0.08}, {"atoms": "Si2–Si1", "group": "SiH₃", "length_ang": 2.358, "bond_order": 0.97, "charge": 0.38, "angle_from_the_leaving_atom": 77}, {"atoms": "Si2–Si3", "group": "SiH₃", "length_ang": 2.355, "bond_order": 0.98, "charge": 0.37, "angle_from_the_leaving_atom": 78}, {"atoms": "Si2–F5", "group": "F", "length_ang": 1.683, "bond_order": 0.53, "charge": -0.6, "hydrogen_bonds_accepted": 1, "angle_from_the_leaving_atom": 179}, {"atoms": "Si2–H16", "group": "H", "length_ang": 1.478, "bond_order": 0.92, "charge": -0.14, "angle_from_the_leaving_atom": 78}], "other_changing_bonds": [{"atoms": "Si4–H33", "length_ang": 1.964, "bond_order": 0.4}, {"atoms": "O12–H33", "length_ang": 1.15, "bond_order": 0.49}]}, {"point": "the products' complex", "molecules": "Si₃H₇F + C₂H₄O₂ + SiH₄ + 3 H₂O", "free_energy_at_25_C_kJ_per_mol": {"ωB97M-V": -44.5, "PBE0-D3(BJ)": -11.6, "r²SCAN-D4": -23.4, "LC-ωPBE-D3(BJ)": -28.8, "ωB97M-V in C-PCM": -37.5}, "energy_without_thermal_terms_by_ωB97M-V_kJ_per_mol": -94.0, "centre": "Si2", "centre's_charge": 0.71, "centre's_neighbours": [{"atoms": "Si2–Si4", "group": "SiH₄, which leaves", "length_ang": 4.064, "bond_order": 0, "charge": 0.57}, {"atoms": "Si2–Si1", "group": "SiH₃", "length_ang": 2.352, "bond_order": 0.97, "charge": 0.38}, {"atoms": "Si2–Si3", "group": "SiH₃", "length_ang": 2.351, "bond_order": 0.97, "charge": 0.36}, {"atoms": "Si2–F5", "group": "F", "length_ang": 1.667, "bond_order": 0.56, "charge": -0.61, "hydrogen_bonds_accepted": 0}, {"atoms": "Si2–H16", "group": "H", "length_ang": 1.476, "bond_order": 0.92, "charge": -0.14}]}], "barrier": {"at_25_C_kJ_per_mol": {"ωB97M-V": 124.5, "PBE0-D3(BJ)": 130.4, "r²SCAN-D4": 124.0, "LC-ωPBE-D3(BJ)": 137.6, "ωB97M-V in C-PCM": 136.3}, "range_over_the_methods_kJ_per_mol": 13.6, "that_range_as_percent_of_ωB97M-V's_barrier": 11, "by_ωB97M-V_it_runs": "from the separate reactants to saddle 2", "its_parts_by_ωB97M-V_kJ_per_mol": {"energy_in_a_vacuum": 104.3, "the_continuum": -28.7, "zero_point_energy": -5.0, "thermal_enthalpy": 2.0, "minus_T_times_entropy": 51.9}, "the_same_rise_by_the_structures'_B3LYP-D4_kJ_per_mol": 140.7}, "rates": [{"celsius": 25, "barrier_by_ωB97M-V_kJ_per_mol": 124.5, "log10_of_the_rate_per_second_with_1_mol_per_L_of_etchant_with_its_parts_together": {"ωB97M-V": -9.0, "PBE0-D3(BJ)": -10.1, "r²SCAN-D4": -8.9, "LC-ωPBE-D3(BJ)": -11.3, "ωB97M-V in C-PCM": -11.1}}, {"celsius": 80, "barrier_by_ωB97M-V_kJ_per_mol": 134.3, "log10_of_the_rate_per_second_with_1_mol_per_L_of_etchant_with_its_parts_together": {"ωB97M-V": -7.0, "PBE0-D3(BJ)": -7.9, "r²SCAN-D4": -6.9, "LC-ωPBE-D3(BJ)": -8.9, "ωB97M-V in C-PCM": -8.7}}], "net_reaction": {"about": "That bond's reaction with the neutral reagent, between separate molecules in the continuum with no explicit water, each at 1 mol/L but for water, which is pure. Against eight measured equilibria, ωB97M-V's net reactions are 28 kJ/mol (109%) too favourable for the four in which HF replaces a borate's OH, and 6 (47%) off on average for the rest. Against the NBS tables (Wagman et al., J. Phys. Chem. Ref. Data 11, Suppl. 2, 1982), ωB97M-V in SMD hydrates a lone HF 14 kJ/mol (43%) too weakly, and a water 4 kJ/mol (16%) too strongly, which by itself makes the side with HF too high.", "smiles": "F + [SiH3][SiH]([SiH3])[SiH3] >> F[SiH]([SiH3])[SiH3] + [SiH4]", "free_energy_at_25_C_kJ_per_mol": {"ωB97M-V": -92.4, "PBE0-D3(BJ)": -68.5, "r²SCAN-D4": -85.0, "LC-ωPBE-D3(BJ)": -76.4, "CCSD(T)": -84.6, "ωB97M-V in C-PCM": -93.7}, "energy_without_thermal_terms_by_ωB97M-V_kJ_per_mol": -83.6}, "other_saddles_or_held_points": {"about": "These are the structures' own B3LYP-D4 energies, with no thermal terms, above the reactants' complex. None is on the paths above.", "list": [{"between": ["the products' complex", "an intermediate with the bond broken and a new group on the centre"], "is_a_saddle": true, "energy_kJ_per_mol": 112.9, "changing_bonds_ang": ["Si–H 1.88", "O–H 1.09", "O–H 1.38", "O–H 1.21"]}, {"between": ["the reactants' complex", "an intermediate with the bond broken and a new group on the centre"], "is_a_saddle": true, "energy_kJ_per_mol": 113.1, "changing_bonds_ang": ["Si–Si 3.58"]}, {"between": ["intermediate 1", "an intermediate with the bond broken and a new group on the centre"], "is_a_saddle": false, "energy_kJ_per_mol": 115.8, "changing_bonds_ang": ["Si–Si 3.82"]}]}, "starts_in_the_search": 8057, "series": ["Si–SiH₃, with H or SiH₃ on the centre, in which what changes is the number of SiH₃ groups on the centre", "SiH–SiH₃, with SiH₃ or GeH₃ on the centre, in which what changes is the number of GeH₃ groups on the centre", "MH with three M′H₃ groups, one of which leaves, in which what changes is the elements M and M′", "SiH–SiH₃, with SiH₃ or OSiH₃ on the centre, in which what changes is the number of OSiH₃ groups on the centre", "SiH(SiH₃)₂–SiH₃ with each etchant"], "structures_ang": {"the separate cluster": ["Si -0.854 -2.035 -0.219", "Si -0.554 0.232 0.304", "Si -0.176 1.452 -1.663", "Si 1.281 0.477 1.745", "H 0.366 -2.557 -0.890", "H -1.093 -2.835 1.012", "H -2.010 -2.222 -1.136", "H -1.780 0.748 0.977", "H 1.048 0.942 -2.337", "H 0.017 2.896 -1.365", "H -1.322 1.314 -2.602", "H 1.491 1.907 2.096", "H 1.077 -0.292 3.001", "H 2.510 -0.028 1.078"], "the reactants' complex": ["Si 0.269 -1.956 2.326", "Si -0.621 -1.418 0.220", "Si 0.863 -2.140 -1.447", "Si -2.698 -2.471 -0.054", "F -2.347 2.968 0.102", "C 3.523 0.661 0.523", "C 2.155 1.276 0.526", "O 1.624 1.745 -0.480", "O 1.576 1.262 1.709", "O -1.780 0.454 -3.065", "O -0.754 2.316 2.170", "O -0.754 2.458 -1.572", "H -0.047 -3.375 2.645", "H 1.746 -1.801 2.348", "H -0.319 -1.100 3.390", "H -0.803 0.052 0.113", "H 0.362 -1.786 -2.803", "H 1.011 -3.618 -1.378", "H 2.204 -1.526 -1.269", "H -2.528 -3.945 0.037", "H -3.292 -2.147 -1.378", "H -3.653 -2.045 1.004", "H 0.661 1.700 1.739", "H 3.946 0.664 -0.488", "H 3.458 -0.370 0.903", "H 4.176 1.224 1.208", "H 0.074 2.165 -1.117", "H -2.203 0.821 -3.858", "H -1.137 -0.188 -3.406", "H -0.630 3.117 2.702", "H -1.366 2.578 1.444", "H -1.642 2.732 -0.670", "H -1.072 1.694 -2.123"], "saddle 1": ["Si -0.589 -1.884 -0.784", "Si 1.712 -1.671 -0.433", "Si 2.868 0.348 -0.195", "Si 1.718 -2.255 1.905", "F 1.729 -1.241 -2.611", "C -2.559 2.175 -0.369", "C -1.264 1.781 -1.010", "O -0.279 1.396 -0.355", "O -1.238 1.829 -2.310", "O -0.434 1.029 2.106", "O 0.821 0.934 -3.475", "O -2.754 0.080 2.539", "H -1.363 -1.599 0.457", "H -0.865 -3.312 -1.124", "H -1.165 -1.059 -1.874", "H 2.536 -2.814 -0.907", "H 2.465 1.050 1.055", "H 4.316 0.020 -0.038", "H 2.760 1.313 -1.318", "H 3.076 -2.388 2.520", "H 1.008 -3.532 2.231", "H 1.030 -1.227 2.760", "H 0.221 0.340 2.336", "H -2.378 2.621 0.617", "H -3.128 2.858 -1.012", "H -3.150 1.255 -0.225", "H -2.857 -0.280 3.435", "H -1.370 0.633 2.306", "H -0.370 1.203 1.063", "H 1.188 0.054 -3.112", "H 1.552 1.566 -3.397", "H -0.353 1.458 -2.723", "H -2.881 -0.680 1.945"], "intermediate 1": ["Si -1.100 0.202 -1.128", "Si 0.969 -0.693 -1.762", "Si 1.680 -0.314 -3.959", "Si -0.110 -2.822 -2.387", "F 1.910 0.899 -1.165", "C -2.463 3.221 2.500", "C -1.332 2.247 2.381", "O -1.461 1.046 2.638", "O -0.207 2.782 1.958", "O 0.490 -0.621 2.550", "O -0.057 -2.905 1.516", "O 1.850 1.186 1.366", "H -1.763 -0.662 -0.111", "H -1.994 0.211 -2.322", "H -1.084 1.588 -0.586", "H 1.828 -1.420 -0.783", "H 2.239 1.039 -4.243", "H 2.729 -1.304 -4.340", "H 0.538 -0.524 -4.894", "H 0.805 -3.828 -3.023", "H -1.298 -2.777 -3.303", "H -0.635 -3.559 -1.180", "H 2.715 1.458 1.709", "H -2.844 3.421 1.484", "H -3.271 2.799 3.109", "H -2.112 4.174 2.918", "H 1.162 -0.055 2.036", "H -0.336 -0.021 2.584", "H 0.281 -1.496 2.062", "H -0.284 -2.978 0.572", "H 0.684 -3.520 1.642", "H 0.536 2.125 1.794", "H 1.936 1.101 0.367"], "saddle 2": ["Si -2.499 3.624 -0.349", "Si -1.944 1.343 -0.134", "Si -0.471 0.479 -1.756", "Si 0.951 2.918 0.646", "F -3.398 0.571 -0.485", "C 3.667 -2.883 -0.899", "C 2.606 -2.264 -0.041", "O 1.457 -2.906 -0.071", "O 2.793 -1.237 0.617", "O -0.629 -2.008 1.315", "O -2.852 -2.203 -0.209", "O 0.887 0.079 1.825", "H -1.472 4.378 -1.107", "H -2.705 4.264 0.975", "H -3.779 3.691 -1.107", "H -1.715 0.903 1.258", "H 0.640 -0.304 -1.171", "H 0.083 1.579 -2.584", "H -1.250 -0.418 -2.656", "H 0.179 4.086 1.209", "H 2.303 3.143 1.286", "H 1.220 3.378 -0.762", "H -3.286 -1.337 -0.320", "H 3.717 -3.967 -0.718", "H 3.389 -2.736 -1.955", "H 4.639 -2.413 -0.708", "H 0.728 -2.492 0.486", "H -0.784 -2.545 2.108", "H 0.133 -0.565 1.681", "H -3.525 -2.771 0.199", "H -1.463 -2.072 0.774", "H 1.664 -0.390 1.376", "H 0.713 1.074 1.277"], "the products' complex": ["Si 1.501 -1.011 -3.337", "Si -0.024 0.054 -1.898", "Si 0.548 2.265 -1.342", "Si -3.426 0.792 0.199", "F -1.436 0.176 -2.775", "C -0.421 1.901 3.045", "C 0.028 0.593 2.464", "O -0.949 -0.270 2.279", "O 1.201 0.343 2.180", "O 2.125 -0.313 -0.322", "O 1.964 -3.023 0.107", "O -0.365 -2.676 1.478", "H 0.987 -0.993 -4.734", "H 1.713 -2.428 -2.940", "H 2.813 -0.313 -3.316", "H -0.433 -0.778 -0.749", "H 1.919 2.571 -1.829", "H 0.505 2.499 0.122", "H -0.395 3.215 -1.994", "H -3.137 -0.646 -0.002", "H -2.200 1.595 -0.017", "H -4.462 1.223 -0.773", "H -1.086 -2.964 0.897", "H -1.131 2.374 2.349", "H 0.435 2.565 3.210", "H -0.956 1.724 3.990", "H -0.630 -1.166 1.918", "H 2.975 0.132 -0.458", "H 1.841 -0.080 0.592", "H 1.827 -3.472 -0.742", "H 2.134 -2.081 -0.131", "H -3.929 1.020 1.575", "H 0.466 -2.829 0.955"]}, "run_times": ["search by a learned potential (OrbMol-v2) plus a model of solvation (33 atoms): 723 s on 32 vCPUs (AMD EPYC).", "convergence of saddles, with the descents to their ends, by B3LYP-D4 in C-PCM water, in PySCF, 5 runs (33 atoms): 1,030 to 1,577 s each on 16 vCPUs (AMD EPYC, Intel Xeon).", "relaxation of the lowest candidates by B3LYP-D4 in C-PCM water, in PySCF, 4 runs (33 atoms): 431 to 856 s each on 16 vCPUs (AMD EPYC).", "vibrations by B3LYP-D4 in C-PCM water, in PySCF, 6 runs (33 atoms): 716 to 1,176 s each on 32 vCPUs (AMD EPYC, Intel Xeon).", "def2-TZVPD single points in PySCF, in four functionals in SMD water, and in ωB97M-V also in C-PCM and a vacuum, 10 runs (33 atoms): 650 to 1,062 s each on 8 vCPUs (AMD EPYC, Intel Xeon).", "search by a learned potential (OrbMol-v2) plus a model of solvation, 4 runs (11 to 19 atoms): 21 to 799 s each on 16 vCPUs (AMD EPYC).", "relaxation of the lowest candidates by B3LYP-D4 in C-PCM water, in PySCF, 6 runs (2 to 19 atoms): 12 to 205 s each on 4 vCPUs (AMD EPYC, Intel Xeon).", "vibrations by B3LYP-D4 in C-PCM water, in PySCF, 3 runs (14 to 19 atoms): 98 to 224 s each on 16 vCPUs (AMD EPYC).", "def2-TZVPD single points in PySCF, in four functionals in SMD water, and in ωB97M-V also in C-PCM and a vacuum, 6 runs (2 to 19 atoms): 11 to 358 s each on 4 vCPUs (AMD EPYC).", "search by a learned potential (OrbMol-v2) plus a model of solvation, 2 runs (2 to 5 atoms): 11 to 16 s each on 4 vCPUs (AMD EPYC).", "vibrations by B3LYP-D4 in C-PCM water, in PySCF, 3 runs (2 to 11 atoms): 7 to 182 s each on 4 vCPUs (AMD EPYC)."]}